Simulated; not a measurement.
{"formula": "Ru3Pt5", "space_group": "P4/mmm", "property": "orbital make-up of the electronic states", "method": {"name": "r²SCAN, with Löwdin's projections of the states", "program": "our DFT code", "known_error": "In our tests on 61 crystals, our DFT code and VASP agreed within 0.05 eV on a centre and 1 point on a share nine times in ten, but another choice of orbitals often changes a share by 10 to 60% of itself, and typically moves a centre by 0.1 eV, or by 0.3 for an early metal's d and 0.7 for a metal's p."}, "notes": ["Our DFT code projects the states on free atoms' orbitals, made orthogonal by Löwdin's method, and our own script averages over energy, so counts and shares are approximate.", "A shell's centre is the mean energy of the middle 80% of its filled states, over all its element's atoms, and its marks are the means around their 10% and 90% points. Its count includes its share of the bonds, so a formally empty shell has one too.", "Energies are from the Fermi level, and states are counted down to −12 eV. A shell may have gaps between its marks, so its centre is a mean and needn't be a level. Weight in a distant band can pull a mark far out, and the centre too.", "Densities of states are of both spins, and are converged to about 5%, except beside narrow peaks and in dips. Those at the Fermi level are averaged over about 0.1 eV, so beside a steep edge they take in its tail.", "The rest of the states lies in shells that aren't named, such as most elements' outer s, or in no orbital, as between the atoms. Most metals' empty p shells aren't projected on, so their neighbours' counts and shares take in part of that weight.", "These states are calculated without spin–orbit coupling, which would split Pt 5d.", "The remaining notes are on the crystal's structure and ground state.", "The magnetic orders were compared without spin–orbit coupling, which is strong on Ru, and can change which is lowest."], "caution": "The crystal's structure or ground state is in some doubt; see the notes after the results.", "structure": {"cell": {"a": 2.729, "c": 15.704}, "sites": [["Ru", "1a", 0, 0, 0], ["Ru", "2h", 0.5, 0.5, 0.376], ["Pt", "1b", 0, 0, 0.5], ["Pt", "2g", 0, 0, 0.2555], ["Pt", "2h", 0.5, 0.5, 0.1204]], "relaxed_in": "r²SCAN", "starting_structure": "a calculated one from the Alexandria database"}, "values": {"filled_shells": {"Ru 4d": {"electrons_per_atom": 7.2, "centre_eV": -3.07, "lower_mark_eV": -6.2, "upper_mark_eV": -0.5}, "Pt 5d": {"electrons_per_atom": 8.8, "centre_eV": -4.03, "lower_mark_eV": -6.5, "upper_mark_eV": -1.2}}, "states_at_the_fermi_level_per_eV_per_atom": 1.19, "mean_states_per_eV_per_atom_in_ranges_from_the_fermi_level": {"−1.5 to 0 eV": 0.95, "−0.3 to 0 eV": 1.12, "0 to 0.3 eV": 1.37, "0 to 1.5 eV": 0.97}, "shares_at_the_fermi_level_percent": {"Ru 4d": 52, "Pt 5d": 44, "the rest": 4}, "states_at_the_fermi_level_per_eV_per_atom_of_its_element": {"Ru 4d": 1.65, "Pt 5d": 0.84}}, "ground_state": {"method": "r²SCAN", "program": "our DFT code", "energy_above_hull_meV_per_atom": 51, "magnetic_order": "ferrimagnetic", "kind_of_order_is_decided_in_this_method": false}, "notes_on_the_results": {"notes": ["Within 1.5 eV of the Fermi level the density of states, per eV and atom and averaged over about 0.1 eV, is highest (1.61) at +0.35 eV. Within 1.5 eV of the Fermi level it is lowest (0.33) at the upper end of that range.", "The remaining notes are on the crystal's structure and ground state.", "The magnetic order is undecided, since the lowest states are too close to rank with confidence. DFT often gives a metal weak moments that the real one lacks, so this one's may not be real."]}, "run_times": {"this_property": ["Our DFT code, r²SCAN single point with density of states, 2 runs (8 atoms, 2,880-point k-mesh for the density of states, spin-polarised): 42 s (507 k-points) and 89 s (1,600 k-points) on 16 vCPUs (Intel Xeon)."]}}